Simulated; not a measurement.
{"formula": "Na4Al3Ge3O12I", "space_group": "P-43n", "property": "effective masses", "method": {"name": "r²SCAN without spin–orbit coupling or phonons, as the bare bands' conductivity masses, averaged over each edge's carriers at 300 K", "program": "The DFT code and BoltzTraP2 26.3.1", "known_error": "We have no test on bands as narrow as its holes', whose masses depend strongly on the functional, and whose real carriers often hop as small polarons, while in our tests the electrons' masses of 12 semiconductors were 8% off HSE06's."}, "notes": ["The distance to the next band is the least at one k-point, among the states within 0.1 eV of the edge.", "A density-of-states mass gives the effective density of states at 300 K, and can lie under the conductivity mass where a band isn't parabolic.", "Spin–orbit coupling on its heavy atoms can change the masses markedly.", "Values are capped at 50 mₑ. A heavier mass is only rough, and the interpolation's noise can make it far too light.", "The remaining notes are on the crystal's structure and ground state.", "The gap in r²SCAN is typically 20 to 30% too narrow, by our tests.", "With spin–orbit coupling a gap in r²SCAN is usually too narrow, so it needn't be nearer the real one than the gap without."], "caution": "The crystal's structure or ground state is in some doubt; see the notes after the results.", "values": {"electron_mass_mₑ": 0.45, "electron_density_of_states_mass_mₑ": 0.45, "effective_density_of_conduction_states_at_300_K_per_cm3": 7.5e+18, "conduction_bottom_at": "Γ", "distance_to_the_next_conduction_band_eV": 1.61, "hole_mass_mₑ": "over 50", "hole_density_of_states_mass_mₑ": 41, "effective_density_of_valence_states_at_300_K_per_cm3": 6.6e+21, "valence_top_at": "Γ", "distance_to_the_next_valence_band_eV": 0.0}, "structure": {"cell": {"a": 9.174}, "sites": [["Na", "8e", 0.193, 0.193, 0.193], ["Al", "6c", 0.25, 0.5, 0], ["Ge", "6d", 0.25, 0, 0.5], ["O", "24i", 0.0641, 0.3542, 0.6464], ["I", "2a", 0, 0, 0]], "relaxed_in": "r²SCAN", "starting_structure": "a measured one from the Crystallography Open Database"}, "ground_state": {"method": "r²SCAN", "program": "dft", "energy_above_hull_meV_per_atom": 0, "magnetic_order": "none"}, "notes_on_the_results": {"notes": ["Holes, whose edge lies at Γ: 91 mₑ in all directions. Their density-of-states mass, with all bands and valleys, is 41.2 mₑ. Three bands meet at the edge, to within 5 meV.", "The interpolation failed our checks on a uniform k-mesh of 125 points, so these masses are from one of 729, with any finer points near the band edges.", "The remaining notes are on the crystal's structure and ground state.", "The ground state's band edges weren't searched for again with spin–orbit coupling, so its gap with that may be too wide."]}, "run_times": {"this_property": ["r²SCAN single point with band energies, 17 runs (46 atoms, 3×3×3 k-mesh): from 16 s (bands at 10 k-points) to 6.5 min (bands at 320 k-points) on 16 vCPUs, summing to 46 min.", "BoltzTraP2, band interpolation and Boltzmann transport, 3 runs (46 atoms, 7 bands): from 3 s (52 irreducible k-points) to 5 s (261 irreducible k-points) on 4 vCPUs (AMD EPYC), summing to 12 s.", "Together these used 12 vCPU-hours."]}}